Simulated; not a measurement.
{"formula": "Zr3Mn2Pd", "space_group": "P4/mmm", "property": "relaxed structure and formation energy", "method": {"name": "r²SCAN", "program": "dft", "known_error": "On magnetic metals in our tests, it missed measured formation enthalpies by 0.08 eV per atom and volumes by 2% on average. Its competing phases and elements may have used any of our builds. Put on one zero, their energies agreed within 0.13 meV per atom in nine of ten, but about one magnetic run in fifty ended in another state."}, "notes": ["A learned potential took the relaxation's first steps, and DFT finished it. No distortion of lower symmetry was looked for, except any that an order of spins or orbitals brings, so the crystal may be unstable against one.", "The hull is built from a list of measured and predicted phases of these elements, in the same method. Most of those were relaxed by a learned potential and then loosely by DFT, which in a few left the potential's cell as it was.", "In our tests the cohesive energies of 22 transition metals missed by 0.4 eV per atom on average, and a compound carries its elements' errors in proportion.", "The states at the Fermi level are averaged over about 0.1 eV.", "A label such as Zr1 counts that element's sites, in the structure's order.", "The formation energy is relative to ω-Zr (lower in r²SCAN than its usual form), antiferromagnetic δ-Mn (lower in r²SCAN than its usual form) and fcc Pd (ferromagnetic in r²SCAN, unlike the real metal; the moments lower that metal by about 10 meV per Pd atom).", "Our list of phases has no other structure of this formula, so none was compared.", "r²SCAN can give a metal moments that are too large, or that the real one lacks, and can choose the wrong order.", "r²SCAN's large moments on Mn made several metals' volumes over 5% too large in our tests."], "structure": {"cell": {"a": 3.177, "c": 11.171}, "sites": [["Zr", "1a", 0, 0, 0], ["Zr", "2g", 0, 0, 0.3357], ["Mn", "2h", 0.5, 0.5, 0.1712], ["Pd", "1d", 0.5, 0.5, 0.5]], "relaxed_in": "r²SCAN", "before_relaxation": {"source": "a calculated one from the Alexandria database", "space_group": "P4/mmm", "cell": {"a": 3.235, "c": 9.802}, "sites": [["Zr", "1a", 0, 0, 0], ["Zr", "2g", 0, 0, 0.3173], ["Mn", "2h", 0.5, 0.5, 0.1682], ["Pd", "1d", 0.5, 0.5, 0.5]]}}, "values": {"formation_energy_eV_per_atom": -0.236, "energy_above_hull_meV_per_atom": 94, "cohesive_energy_eV_per_atom": 4.84, "band_gap_eV": 0.0, "states_at_fermi_level_per_eV_per_atom": 0.74, "unenhanced_sommerfeld_coefficient_mJ_per_K2_per_mol_of_atoms": 1.74, "density_g_per_cm3": 7.21, "volume_Å3_per_atom": 18.8, "magnetic_order": "ferrimagnetic", "kind_of_order_is_decided_in_this_method": true, "net_moment_μB_per_formula_unit": 4.51, "dimensions_of_bonding": 3, "is_polar": false, "nearest_neighbours_Å": {"Zr–Mn": 2.9, "Zr–Pd": 2.9}, "neighbours": {"Zr1": "8 Mn at 2.95 Å and 6 Zr (4 at 3.18 and 2 at 3.75 Å)", "Zr2": "4 Pd at 2.90 Å, 4 Mn at 2.90 Å and 6 Zr (4 at 3.18, 1 at 3.67 and 1 at 3.75 Å)", "Mn": "8 Zr (4 at 2.90 and 4 at 2.95 Å) and 4 Mn at 3.18 Å [cuboctahedron]", "Pd": "8 Zr at 2.90 Å and 4 Pd at 3.18 Å [cuboctahedron]"}, "shortest_distances_of_other_pairs_Å": {"Mn–Pd": 3.67}, "lowest_mixture_of_other_formulas": [{"formula": "ZrMn2", "space_group": "P6_3/mmc", "share_of_atoms": 0.5, "formation_energy_eV_per_atom": -0.171, "structure_is_from": "the Materials Project"}, {"formula": "Zr2Pd", "space_group": "I4/mmm", "share_of_atoms": 0.5, "formation_energy_eV_per_atom": -0.49, "structure_is_from": "the Materials Project"}], "energy_above_that_mixture_meV_per_atom": 94}, "run_times": {"relaxation_and_ground_state": ["The learned potential PET-OMat, first guess at the structure, which DFT may not use (6 atoms): 7 s on 4 vCPUs (AMD EPYC).", "r²SCAN single point, 5 runs (6 atoms, spin-polarised): from 10 s (100 k-points) to 38 s (392 k-points, light settings) on 4 vCPUs (AMD EPYC), summing to 2.0 min.", "r²SCAN relaxation, 5 runs (spin-polarised): from 11 s (6 atoms, 324 k-points, 7 steps) to 36 s (12 atoms, 484 k-points, 4 steps) on 16 vCPUs (AMD EPYC), summing to 2.0 min.", "r²SCAN single point, 17 runs (spin-polarised): from 12 s (6 atoms, 512 k-points, light settings) to 28 s (12 atoms, 196 k-points, light settings) on 4 vCPUs (AMD EPYC), summing to 5.9 min.", "r²SCAN single point, 7 runs (spin-polarised): from 10 s (12 atoms, 200 k-points, light settings) to 36 s (24 atoms, 128 k-points, light settings) on 16 vCPUs (AMD EPYC), summing to 2.3 min.", "r²SCAN single point with band energies (6 atoms, 968 k-points, bands at 196 k-points, spin-polarised): 14 s on 16 vCPUs (AMD EPYC).", "Together these used 1.7 vCPU-hours."]}}